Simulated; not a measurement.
{"formula": "CuTiSnS4", "space_group": "Imma", "property": "electric field gradients and quadrupole couplings", "method": {"name": "r²SCAN", "program": "dft", "known_error": "In our tests on 74 crystals, none a known magnet or with a U, 83 quadrupole couplings lay typically 10% from the measured ones, but small ones can be far off, and in four salts with nearly degenerate d orbitals Fe's Mössbauer splittings were mostly 1.6 to 3 times too large."}, "notes": ["The gradients are for atoms at rest. Vzz is the tensor's principal value of largest size. A coupling is the size of eQVzz/h, for the isotope's tabulated quadrupole moment Q (Stone, IAEA, INDC(NDS)-0833, 2021). A site's number counts its element's sites in the structure's order.", "Spin–orbit coupling is left out, which can move the gradients at and beside Sn. In our tests it moved some heavy elements' by next to nothing, and Bi's in Bi₂Se₃ by over half.", "The gradients are those of the magnetic state, whose order, uneven filling of the orbitals or slight distortion can give a site a gradient or an asymmetry that the structure's symmetry forbids. Where it makes a site's atoms differ, the largest is given. An NQR line leaves out the hyperfine field of that order, which would split it.", "The remaining notes are on the crystal's structure and ground state.", "Without a U, r²SCAN can turn an insulating sulfide or selenide with moments into a metal, as r²SCAN did GaV₄S₈ in our tests, though most such metals had no gap in HSE06 either."], "caution": "Some of these results are doubtful; see the notes after them.", "values": {"sites": {"Cu": {"Vzz_1e21_V_per_m2": -0.6, "asymmetry": 1.0, "isotope": "63Cu", "quadrupole_coupling_size_MHz": 3.21, "highest_NQR_line_MHz": 1.85}, "Ti": {"Vzz_1e21_V_per_m2": -2.87, "asymmetry": 0.38, "isotope": "49Ti", "quadrupole_coupling_size_MHz": 17.1, "highest_NQR_line_MHz": 3.62}, "Sn": {"Vzz_1e21_V_per_m2": -1.11, "asymmetry": 0.44}, "S1": {"Vzz_1e21_V_per_m2": 4.62, "asymmetry": 0.75, "isotope": "33S", "quadrupole_coupling_size_MHz": 7.75, "highest_NQR_line_MHz": 4.22}, "S2": {"Vzz_1e21_V_per_m2": -5.05, "asymmetry": 0.02, "isotope": "33S", "quadrupole_coupling_size_MHz": 8.48, "highest_NQR_line_MHz": 4.24}}}, "structure": {"cell": {"a": 7.121, "b": 7.367, "c": 10.431}, "sites": [["Cu", "4e", 0, 0.25, 0.6298], ["Ti", "4c", 0.25, 0.25, 0.25], ["Sn", "4a", 0, 0, 0], ["S", "8h", 0, 0.0141, 0.2491], ["S", "8i", 0.2427, 0.25, 0.4842]], "relaxed_in": "r²SCAN", "starting_structure": "a calculated one from the Materials Project"}, "ground_state": {"method": "r²SCAN", "program": "dft", "energy_above_hull_meV_per_atom": 21, "magnetic_order": "antiferromagnetic"}, "notes_on_the_results": {"notes": ["By Löwdin's projections, Cu's d orbitals hold 9.76 electrons, and dxy + dx²−y² − (dxz + dyz)/2 − dz² is −0.03, with z along the axis of Vzz. These counts move charge from anions to cations, so they compare only between sites with like neighbours, and to about 0.03 electron. A positive imbalance makes Vzz more positive, but uneven p orbitals, which aren't counted, often outweigh it.", "At Ti, Sn, S1 and S2, a coarser mesh of k-points may change the gradient by up to a quarter, or by 0.04 × 10²¹ V/m² where it is small.", "Where the asymmetry is near 1, Vzz's sign and axis say little.", "The remaining notes are on the crystal's structure and ground state.", "DFT often gives a metal weak moments that the real one lacks, so this one's may not be real."]}, "run_times": {"this_property": ["r²SCAN single point with electric field gradients, 2 runs (28 atoms, spin-polarised): 44 s (96 k-points) and 64 s (200 k-points) on 16 vCPUs (AMD EPYC).", "r²SCAN single point (28 atoms, 192 k-points, spin-polarised): 85 s on 16 vCPUs (AMD EPYC).", "Together these used 51 vCPU-minutes."]}}